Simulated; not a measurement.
{"film": "amorphous In–W oxide (In:W = 14:1)", "defect": "an oxygen vacancy", "series": "Oxygen vacancies in amorphous In–W oxide (In:W = 14:1), from site to site", "method": "Plane-wave PAW DFT in our DFT code, at the one k-point (¼, ¼, ¼) and at the film's own fixed lattice. r²SCAN found the structures, with the middle of a smooth cutoff at 330 eV in the searches and then at 540 eV. HSE06, DD-PBE0 and HISS are single points at those structures, at 510 eV. DD-PBE0 has 1/ε∞ = 0.24 of exact exchange, by the film's calculated ε∞, and HISS is a double range-separated hybrid. An even number of electrons was relaxed without spin, and then tested for a lower magnetic state in r²SCAN, but in the hybrids' single points only at saddles with a narrow gap, and where W has about a fifth or more of r²SCAN's highest filled level. \"HSE06, relaxed\" is no single point, but has each structure converged again in HSE06. At each charge DFT relaxed starting structures about the site, and for a full shell that stayed there a learned potential proposed more. The lowest form at the site was taken, which needn't be the lowest in the cell. Where hops were searched, it then settled, step by step, into any lower minimum that it reaches with its electrons kept, either over less than 0.2 eV or, if that minimum is no hop away, by a way no higher than its lowest hop. Values are for the settled form unless they say otherwise. No search was made for single electrons on one or two W ions, which r²SCAN may not hold. A vacancy lies at that O site of the perfect film which is left over when all O are matched to those by the least movement, so it can move while trapped electrons stay on some of the same metals. An ionised one often settles at another site, and its main level then includes that move. Annealing, which wasn't done, would let an ionised one find lower sites and the glass close up further about it, and so raise its levels. Where no other start held two electrons, some moved metals or an O by 1 to 3 Å to make room for them, and how fast such a form arises is unknown. A formation energy has the Fermi level at the conduction edge, counts O from ½O₂ and H from ½H₂ at rest, and has Kumagai and Oba's correction for a charge's images. A level (q/q′) is the Fermi level at which those charges tie. Levels are counted from the same method's conduction edge in the perfect cell, with its atoms at rest, so a negative one is in the gap and a positive one in the band. That edge is at Γ, from a 2×2×2 mesh. Electrons that spread over more than a quarter of the atoms are the band's, and give no value. Atoms' shares and charges, lengths and harmonic wavenumbers are r²SCAN's. A free energy adds the ideal gas and three modes for each atom that comes or goes, and no other change in the film's vibrations or edges. To see whether the glass itself had relaxed, each full shell's form was undone, with any missing O put back in the best of up to 25 holes. A form one hop away wasn't, and may include such a gain. It's the end of one of the lowest few hops, and others may end lower. A metal counts as bonded to O and to H within 2.65 and 2.45 Å for In and 2.55 and 2.25 Å for W. A bond to O is broken or made if it passes that by 0.15 Å on both sides. Coordinates are in Å from the O, the vacant site, the H or the middle of two H.", "film's_making": "The film is modelled by 6 cubic and periodic cells of 156 atoms, with no surface and no hydrogen of their own. They're fully oxidised (In at +3, W at +6), so no cation dopes them, and they have no carriers. A learned potential cooled each from a melt, at 30 K/ps from 1,900 to 700 K, at no pressure. Its cations began mixed at random, and cells so small can't show whether they would separate. 1 more of this film's cells was dropped for beginning to crystallise. r²SCAN relaxed the cells to zero pressure, though a cube keeps a shear stress, mostly of 1 to 2 GPa, and aged them: it put a vacancy (neutral, and +2) or a proton at each O, or a hydride beside each metal atom, relaxed, undid that and relaxed again, and kept forms that were over 0.04 eV lower with no O–O or metal–metal bond. A wider search can still find lower ones. A sputtered or ALD film isn't made so, and its structure may differ.", "known_errors": "A random sample of defects was repeated, across some tens of amorphous oxides of In or Sn with various other cations. At the same structures, 34 r²SCAN levels differed in VASP by 0.03 eV, and 70 formation energies by 0.05 (root mean squares; 2 and 4% of the gap). From each method's conduction edge, 136 levels lay on average 0.53 eV higher in r²SCAN than in the RPA with G₀W₀'s edge, and 0.38 higher in HSE06 (20 and 14% of G₀W₀'s gap). DD-PBE0's and HISS's differed from the RPA's by 2 and 4% of it (root mean squares), though their gaps are 19 and 23% wider. None of those was a one-electron level, or that of a hydroxyl's own search. The following tests are of the same methods in amorphous In–Ga–Zn oxides, and not in this film. At 34 sites r²SCAN's search was repeated with twice the effort and another seed. Of their 60 forms, 49 kept their energy within 0.05 eV. Seven came out lower, by up to 0.4 eV (about 30% of r²SCAN's gap), and four higher, by up to 0.75. Forms in five compositions were relaxed again in cells eight times as large, in r²SCAN at the lower cutoff and with no new search. Some bare vacancies then gave their electrons to the band, and fell by 0.4 to 1.5 eV (30% of r²SCAN's gap or more), so the small cell can hold forms that a film wouldn't. They were all three neutral ones whose filled level lay within 0.3 eV of the conduction edge, three of 13 from there to 0.7, and seven of nine at +1 within 0.6, but none of 13 deeper forms. With electrons kept at the defect, 39 levels moved by 0.05 eV (root mean square; 4% of that gap), and 81 formation energies by 0.06, but 20 others, in which more than five atoms move over 0.5 Å, by 0.18 (15%). Where the ionised vacancy barely stays at its site, how far it settles depends on the search. ", "lab_check": "Nothing that this method gives for defects in this film has been checked against measurements. Against six measured amorphous oxides with Sn or Mg, HSE06's gaps were on average 31% too narrow, and HISS's and DD-PBE0's 12 and 15% off (root mean squares). What follows is of the same method in oxides of In, Ga and Zn alone. We found no measured thermodynamic level or formation energy of this defect in an amorphous film, so those and their trends with composition are unchecked. In crystalline ZnO, each method makes the vacancy deep, with no stable +1 charge, as is observed. Its filled level's depth there was 32% (1.0 eV) less than its absorption peak's energy in HSE06, which misses our bar of 0.8 eV, and 9 to 11% less in DD-PBE0 and HISS. With no bar set, 53 neutral vacancies' filled levels in amorphous InGaZnO₄ were compared with the mean optical depths of states in two sorts of transistor, which were put down to vacancies only by comparison with DFT. On average HSE06's were 17 and 31% too shallow, DD-PBE0's 36 and 13% too deep, and HISS's within 15%. HSE06's gap of amorphous InGaZnO₄ is 21% under measured ones, and DD-PBE0's and HISS's are 8 to 9% over.", "cell": {"atoms": "In56 W4 O96", "side_Å": 12.8, "film's_density_g/cm³": 7.04}, "site": "cell 3, site 133 (In4), an O that was chosen at random, apart from its cell's others", "that_O_in_the_perfect_film": {"its_metals_(and_how_many_O_each_has)": "In at 2.17 Å (6 O), In at 2.19 Å (5 O), In at 2.20 Å (5 O), In at 2.42 Å (6 O)", "Bader_charge_e": -1.27, "electron's_potential_energy_over_the_mean_at_O_eV": -0.49, "atoms_within_3.5_Å_xyz": "O 0.00 0.00 0.00; In 0.00 -0.20 2.16; In -1.90 0.44 -1.01; In 0.73 2.07 -0.11; In 1.22 -1.91 -0.84; O 1.19 1.58 -2.15; O 0.39 2.09 2.06; O -0.80 -2.82 -1.08; O -1.02 -2.19 2.11; O -1.31 -0.52 -2.88; O 2.19 0.13 2.39; O 1.93 -2.41 1.14; O -2.19 0.31 2.47; O -2.72 1.94 0.17"}, "cell's_gap_eV": {"r²SCAN": 1.26, "HSE06": 2.24, "DD-PBE0": 2.84, "HISS": 3.19, "HSE06, relaxed": 2.32}, "calculated_static_permittivity_in_the_correction": 18.3, "charges": [{"charge": "+2", "starting_structures": "28, of which 9 went to another place or bonding", "has_settled_at_another_O_site": {"its_metals_(and_how_many_O_each_has)": "In at 2.15 Å (5 O), In at 2.16 Å (6 O), In at 2.22 Å (6 O), In at 2.36 Å (6 O)", "Bader_charge_e": -1.3, "electron's_potential_energy_over_the_mean_at_O_eV": 0.26}, "from_the_chosen_site_Å": 2.92, "film's_change": {"furthest_move": "O by 2.94 Å", "move_over_0.5_Å": "3 O and 1 In", "bonds_broken": "7 In–O", "bonds_made": "6 In–O"}, "atoms_within_3.5_Å_xyz": "In 1.95 0.91 -0.79; In -0.49 -1.76 -1.57; O 1.58 -1.01 -1.52; O 1.45 0.85 1.76; O 0.42 2.28 -0.90; O -1.49 0.09 -2.11; In -1.66 1.79 -0.90; O -1.80 1.99 1.17; O -1.14 -1.75 2.07; In -0.33 1.75 2.54; O -2.47 -2.09 -0.72; In -2.94 -1.09 1.18", "formation_energy_eV": {"r²SCAN": 2.11, "HSE06": 2.25, "DD-PBE0": 2.8, "HISS": 3.37, "HSE06, relaxed": 2.32}, "of_which_the_images'_correction_in_r²SCAN_eV": 0.24, "formation_energy_at_the_chosen_site,_before_it_settles_eV": {"r²SCAN": 3.0, "HSE06": 3.13, "DD-PBE0": 3.69, "HISS": 4.3, "HSE06, relaxed": 3.22}}, {"charge": "+1", "starting_structures": "5, of which 5 gave electrons to the conduction band", "no_form": "r²SCAN found none here, and the hybrids weren't tried."}, {"charge": "0", "starting_structures": "35, of which 9 gave electrons to the conduction band", "trapped_electrons": {"of_the_highest_filled_level": "In with 4 O has 14% (and gains 0.44 e), In with 4 O has 14% (and gains 0.48 e), In with 5 O has 8% (and gains 0.22 e)", "closest_of_those_metals": "In–In at 2.94 Å, against 3.22 in the perfect film"}, "film's_change": {"furthest_move": "In by 0.51 Å", "move_over_0.5_Å": "1 In", "bonds_broken": "1 In–O"}, "atoms_within_3.5_Å_xyz": "In 0.61 1.97 -0.09; In -1.82 0.54 -0.94; In -0.08 -0.05 2.25; In 1.38 -2.12 -0.94; O 1.18 1.48 -2.12; O -0.71 -2.80 -1.06; O 0.37 2.17 2.15; O -1.00 -2.04 2.08; O -1.28 -0.52 -2.85; O 2.09 0.13 2.41; O 2.01 -2.47 1.06; O -2.27 0.42 2.47", "trapped_electrons'_Kohn–Sham_level_eV": {"r²SCAN": -0.68, "HSE06": -1.16, "DD-PBE0": -1.75, "HISS": -1.64, "HSE06, relaxed": -1.24}, "formation_energy_eV": {"r²SCAN": 3.94, "HSE06": 3.64, "DD-PBE0": 3.65, "HISS": 4.04, "HSE06, relaxed": 3.63}, "a_lower_form_one_hop_away": {"hop": "the vacancy moves", "barrier_in_r²SCAN_eV": 1.39, "formation_energy_eV": {"r²SCAN": 3.18, "HSE06": 2.93, "DD-PBE0": 2.93, "HISS": 3.4, "HSE06, relaxed": 2.93}}}], "level_(+2/0)_from_the_conduction_edge_eV": {"r²SCAN": 0.92, "HSE06": 0.69, "DD-PBE0": 0.42, "HISS": 0.34, "HSE06, relaxed": 0.66}, "that_level_with_the_lower_forms_one_hop_away_eV": {"r²SCAN": 0.53, "HSE06": 0.34, "DD-PBE0": 0.07, "HISS": 0.01, "HSE06, relaxed": 0.3}, "stable_charge_at_the_conduction_edge,_before_any_hop": {"r²SCAN": "+2", "HSE06": "+2", "DD-PBE0": "+2", "HISS": "+2", "HSE06, relaxed": "+2"}, "those_methods_agree_on_it": true, "levels_with_every_charge_at_the_chosen_site_eV": {"(+2/0)": {"r²SCAN": 0.47, "HSE06": 0.25, "DD-PBE0": -0.02, "HISS": -0.13, "HSE06, relaxed": 0.21}}, "repeats": [{"method": "Exact exchange with RPA correlation in our DFT code, on r²SCAN's orbitals, with a screening cutoff of 200 eV and at the same k-point and structures. The program warns of so coarse a mesh, but in one InGaZnO₄ cell a 2×2×2 one moved a level and two barriers by under 0.01 eV (about 1% of a barrier). The gap and the edge are G₀W₀'s, on r²SCAN, with a 2×2×2 mesh and a screening cutoff of 100 eV, and the images' correction is r²SCAN's.", "cell's_gap_eV": 2.39, "level_(+2/0)_from_the_conduction_edge_eV": 0.44}], "notes": ["At charge 0, r²SCAN's search found a way under 0.2 eV high on which it gives electrons to the conduction band."], "note_on_the_runs": "A run of rough relaxations has up to four, with the time of all and the steps of the longest.", "run_times": ["rough r²SCAN relaxations of a search, in our DFT code, 38 runs (155 to 156 atoms): 58 to 1,933 s each on 4 vCPUs (AMD EPYC, Intel Xeon).", "relaxations with a learned potential, and not DFT, 2 runs (155 atoms): 6 to 7 s each on one shared H100.", "r²SCAN relaxation and single point, in our DFT code, 6 runs (155 to 156 atoms): 302 to 689 s each on 8 vCPUs (AMD EPYC, Intel Xeon).", "single points in HSE06, DD-PBE0, HISS, with the search for lower states, in our DFT code, 4 runs (155 to 156 atoms): 49 to 57 s each on one H100.", "HSE06 relaxation and single point, in our DFT code, 4 runs (155 to 156 atoms): 22 to 31 s each on one H100.", "the molecule O₂ in each method, in our DFT code (2 atoms): 331 s on 8 vCPUs (AMD EPYC 9755).", "r²SCAN force constants by finite differences, in our DFT code (156 atoms): 246 s on 8 vCPUs (AMD EPYC).", "single point with r²SCAN, then GW, in our DFT code (156 atoms): 44 s on one H100.", "single point with r²SCAN, then the RPA, in our DFT code, 2 runs (155 atoms): 94 to 95 s each on one H100.", "single points in r²SCAN, HSE06, DD-PBE0, HISS, with the search for lower states, in our DFT code (156 atoms): 138 s on one H100.", "single points in HSE06, with the search for lower states, in our DFT code (156 atoms): 37 s on one H100."]}